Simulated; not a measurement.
{"formula": "NaBa3TaO6", "space_group": "R-3c", "property": "point defect", "of": {"defect": "Na on Ba's site"}, "method": {"name": "HSE06 supercell at one k-point, with the atoms held where r²SCAN left them after a search in PBEsol, and corrected for its size", "program": "VASP 6.6.1, with our DFT code for the band gap and the permittivities, and pydefect 0.10.1 for the correction", "known_error": "This sort of defect wasn't checked systematically, but donors' levels deeper than 0.1 eV were 0.3 eV from measured ones on average, and anion vacancies' 0.5 eV; it binds localised holes less deeply than our study in r²SCAN, by up to 2 eV in the widest gaps."}, "notes": ["Charges from +1 to −1 were calculated, in a supercell of 66 atoms whose images lie 10.3 Å apart. There, at one mean-value k-point, away from Γ, VASP relaxed eleven defect structures with PBEsol, and then, with r²SCAN, the best at each charge that the defect held. A relaxation stops, often at its first step in the second functional, once it is predicted to gain under 4 meV more in the first or 8 meV in the second, and that gain is counted. One that runs out of steps may have up to 50 meV left. The size correction (after Kumagai and Oba) uses a static permittivity of 15 to 22 by axis.", "VASP then ran HSE06 on three of the defect's structures and on the perfect cell, with the atoms held. Those are the states that were stable in r²SCAN or might become so, and the hybrid hasn't tested any other charge. The valence-band top is the perfect cell's highest level, moved by r²SCAN's step from its k-point to the true top, and the gap of 4.9 eV is HSE06's by our DFT code. These values leave out spin–orbit coupling, which hardly changes the ground state's gap.", "This Na has no valence electron left to give once the defect's charge is −1, so at +1 the further holes are on the host's atoms. Only the nearest neighbours are listed, so longer bonds may be left out.", "In such a compound of Ta, HSE06's gap may be too wide as well as too narrow, and the levels' depths err with it.", "The remaining notes are on the crystal's structure and ground state.", "In a wide-gap oxide of Ti, V, Nb, Ta, Mo or W, the gap in r²SCAN is typically 0 to 15% below the measured edge of absorption, by our tests."], "caution": "Some of these results are doubtful; see the notes after them.", "values": {"host_band_gap_eV": 4.92, "stable_charges": [1, -1], "further_charges_may_be_stable": true, "transition_levels": [{"charges": "+1/-1", "above_valence_band_eV": 0.82, "below_conduction_band_eV": 4.1}]}, "structure": {"cell": {"a": 10.296, "c": 11.936}, "sites": [["Na", "6a", 0, 0, 0.25], ["Ba", "18e", 0.3513, 0, 0.25], ["Ta", "6b", 0, 0, 0], ["O", "36f", 0.0202, 0.1683, 0.4021]], "relaxed_in": "r²SCAN", "starting_structure": "a calculated one from the Materials Project"}, "ground_state": {"method": "r²SCAN", "program": "our DFT code", "energy_above_hull_meV_per_atom": 0, "magnetic_order": "none"}, "notes_on_the_results": {"notes": ["As the Fermi level rises through the gap, the defect's charge goes from +1 to −1. (+1/−1) lies 0.82 eV above the valence-band top and 4.10 eV below the conduction-band bottom. It takes more than one electron at once, but there the charge 0 lies 0.09 eV higher, so near that a negative U isn't shown.", "Counting from the valence-band top, the study from r²SCAN's energies, in the same gap, has (+1/0) unsettled at 0.39 eV; (0/−1) at 1.05 eV. That study's energy at a charge of 0 isn't plain r²SCAN's, whose self-interaction tends to spread a carrier. The trapped hole's energy is taken from its orbital, as calculated in the same structure without that carrier.", "At a charge of −1, it has 5 O at 2.48 to 2.99 Å, where Ba had 8 O at 2.70 to 3.00 Å (of which 3 O are now 3.06 to 3.46 Å away), and lies 0.4 Å off the site. At a charge of +1, it has 5 O at 2.43 to 3.06 Å, where Ba had 8 O at 2.70 to 3.00 Å (of which 3 O are now 2.97 to 3.29 Å away), and lies 0.4 Å off the site, and one O atom has moved 0.9 Å off its site, and two O have formed a bond of 1.53 Å.", "With self-interaction taken out, the study in r²SCAN traps a hole 1.05 eV from the valence-band top, at a charge of 0. Methods can differ by half an eV or more on such a carrier, even on one structure."]}, "run_times": {"this_property": ["Our DFT code, r²SCAN single point (22 atoms, 32 k-points): 14 s on 4 vCPUs (Intel Xeon).", "Our DFT code, HSE06 single point with band energies (22 atoms, 3×3×3 k-mesh, bands at 1 k-point): 92 s on 16 vCPUs (Intel Xeon).", "Our DFT code, r²SCAN single point with band energies (22 atoms, 54 k-points, bands at 4 k-points): 16 s on 4 vCPUs (Intel Xeon).", "Our DFT code, r²SCAN DFPT Γ-point phonons, permittivity and Born charges with their ground state (22 atoms, 32 k-points, further k-points of its own for the field's response): 48 s on 16 vCPUs (AMD EPYC).", "pydefect, finite-size charge corrections, 25 runs: 2 to 5 s each on 4 vCPUs, summing to 70 s.", "Its runs, timed or not, include those on the perfect crystal, and the semilocal search for the defect's structures."]}}